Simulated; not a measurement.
{"formula": "BiGa2BO6", "space_group": "C2/c", "property": "large polarons", "method": {"name": "r²SCAN, by Fröhlich's model and Feynman's solution of it, from the band masses, the Born charges and the vibrations at Γ", "program": "dft", "known_error": "In our tests on six simple semiconductors and halides, the electrons' coupling lay within 20% of the value that follows from measurements in five (listed by Devreese, arXiv:cond-mat/0004497) and was half of it in CuCl (whose measured phonon we took from memory), and holes, edges of d or f bands and compounds of Pb, Bi or Po weren't tested."}, "notes": ["Spin–orbit coupling is left out. Where an edge is made of the levels of Bi, other than s levels, it can change that carrier's mass severalfold, and the other values change with the mass.", "Masses are in electron masses, at the polar phonons' energy from each band edge, and α is the Fröhlich coupling. The model leaves out short-range forces, which can trap a carrier whatever its α.", "Here k is in the reciprocal vectors of the cell that is given.", "The remaining notes are on the crystal's structure and ground state.", "With spin–orbit coupling a gap in r²SCAN is usually too narrow, so it needn't be nearer the real one than the gap without."], "caution": "Some of these results are doubtful; see the notes after them.", "structure": {"cell": {"a": 10.525, "b": 8.685, "c": 6.043, "beta": 118.98}, "sites": [["Bi", "4e", 0, 0.1874, 0.25], ["Ga", "8f", 0.2026, 0.4325, 0.1399], ["B", "4e", 0, 0.8187, 0.25], ["O", "8f", 0.0853, 0.2694, 0.9799], ["O", "8f", 0.0987, 0.0841, 0.6978], ["O", "8f", 0.1662, 0.4106, 0.4136]], "relaxed_in": "r²SCAN", "starting_structure": "a calculated one from the Alexandria database"}, "values": {"electron_frohlich_coupling": null, "electron_polaron_binding_meV": null, "electron_polaron_mass_m_e": null, "hole_frohlich_coupling": null, "hole_polaron_binding_meV": null, "hole_polaron_mass_m_e": null, "mean_longitudinal_polar_phonon_meV": null}, "ground_state": {"method": "r²SCAN", "program": "dft", "energy_above_hull_meV_per_atom": 83, "magnetic_order": "none"}, "notes_on_the_results": {"notes": ["A vibration at Γ is imaginary, at 72i cm⁻¹, so the crystal would distort. That vibration's kinetic energy is 61% O, 23% Ga and 15% Bi.", "ε∞ is 4.10. What follows is for the undistorted crystal, and leaves out any vibration that stays imaginary with the long wave's own field. By the others, 1/ε∞ − 1/ε₀, as a mean over directions, is 0.209. The longitudinal polar modes that screen most lie between 15 and 129 meV. One mean stands for them only roughly. Of all this, only ε∞ counts as a value.", "Electrons, at a point near k = (0.67, 0, 0.02): the conductivity mass is 1.7, and α uses ⟨√m⟩² = 1.8. Summed over the polar modes, α is 5.04, and with a mean phonon of 48 meV the length √(ħ/2mω) is 6.7 Å. The polaron is bound by 258 meV, and its mass is 8.4. None of these numbers for the electrons counts as a value, since the crystal would distort.", "Holes, at the zone-boundary point k = (1, 0, 0): the conductivity mass is 2.8, and α uses ⟨√m⟩² = 3.4. Summed over the polar modes, α is 6.96, and with a mean phonon of 48 meV the length √(ħ/2mω) is 4.8 Å. The polaron is bound by 385 meV, and its mass is 290. With the band's anisotropy, the coupling is taken to add to the polaron's mass as α = 9.85 would in a round band. By direction and band, the masses run from about 1.4 to 16 or more, so one mass stands for them only roughly. The polaron's binding and mass are unsure, since so strongly coupled a carrier may well trap itself and hop, which a large polaron's model doesn't describe. None of these numbers for the holes counts as a value, since the crystal would distort.", "The remaining notes are on the crystal's structure and ground state.", "Without spin–orbit coupling, a wide gap in r²SCAN of an oxide of Bi is typically within about 10% of the measured edge of absorption."]}, "run_times": {"this_property": ["r²SCAN DFPT Γ-point phonons, permittivity and Born charges with their ground state (20 atoms, 45 k-points, further k-points of its own for the field's response): 49 s on 16 vCPUs (Intel Xeon).", "r²SCAN single point with band energies, 2 runs (20 atoms, 45 k-points): 17 s (bands at 197 k-points) and 18 s (bands at 105 k-points) on 16 vCPUs (Intel Xeon).", "r²SCAN single point with band energies (20 atoms, 45 k-points, bands at 1 k-point): 14 s on 4 vCPUs (Intel Xeon).", "Together these used 23 vCPU-minutes."]}}